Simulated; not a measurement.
{"formula": "SrPaBr6", "space_group": "C2/c", "property": "effective masses", "method": {"name": "r²SCAN+rVV10 without spin–orbit coupling or phonons, as the bare bands' conductivity masses, averaged over each edge's carriers at 300 K", "program": "The DFT code and BoltzTraP2 26.3.1"}, "notes": ["The layers lie in the ab plane.", "A carrier's mass is the harmonic mean over directions.", "The distance to the next band is the least at one k-point, among the states within 0.1 eV of the edge.", "A density-of-states mass is that of one band with both spins which would hold as many carriers.", "The moments are held in their order, which a real crystal may have lost at 300 K. Another order, even of nearly the same energy, can halve or double a heavy mass.", "Values are capped at 50 mₑ. A heavier mass is only rough, and the interpolation's noise can make it far too light.", "In reality an actinide's 5f bands are much changed by spin–orbit coupling and by correlation, which are left out, so the figures for any edge that is made of them are only a rough guide.", "Coordinates of k are in the reciprocal axes of the conventional cell.", "The remaining notes are on the crystal's structure and ground state.", "Few compounds of Pa have been made, so a missing competing phase is likelier than usual.", "A partly filled 5f shell has several states in r²SCAN, and a calculation can end in one that is up to 0.1 eV per atom above the lowest, with another gap and another ranking of the magnetic orders.", "r²SCAN puts the filled 5f levels of protactinium too high and the empty ones too low, so the real gap may be much wider than r²SCAN's, as it was by 1.5 to 2 eV in our tests of three dioxides.", "With spin–orbit coupling a gap in r²SCAN+rVV10 is usually too narrow, so it needn't be nearer the real one than the gap without.", "r²SCAN+rVV10 can choose the wrong magnetic order, or give one to a crystal that really has none."], "caution": "Some of these results are doubtful; see the notes after them.", "structure": {"cell": {"a": 7.559, "b": 12.886, "c": 12.813, "beta": 101.65}, "sites": [["Sr", "4e", 0, 0.082, 0.25], ["Pa", "4e", 0, 0.417, 0.25], ["Br", "8f", 0.1068, 0.262, 0.1217], ["Br", "8f", 0.1138, 0.4265, 0.6265], ["Br", "8f", 0.1503, 0.0824, 0.6212]], "relaxed_in": "r²SCAN+rVV10", "starting_structure": "a guess, made by putting other elements into another crystal's structure, and relaxing or resizing it with learned potentials"}, "values": {"electron_mass_mₑ": 45, "electron_masses_by_direction_mₑ": {"at 21° from [101]": 29, "along b": "over 50", "at 8° from [10−1]": "over 50"}, "electron_mass_within_layers_mₑ": 48, "electron_density_of_states_mass_mₑ": 19, "effective_density_of_conduction_states_at_300_K_per_cm3": 2.1e+21, "conduction_bottom_at": "near k = (0.53, 0, 0.03)", "distance_to_the_next_conduction_band_of_its_spin_eV": 0.0, "distance_to_the_conduction_bottom_of_the_other_spin_eV": 0.41, "hole_mass_mₑ": "over 50", "hole_masses_by_direction_mₑ": {"along c": "over 50", "along b": "over 50", "normal to the bc plane": "over 50"}, "hole_mass_within_layers_mₑ": "over 50", "hole_density_of_states_mass_mₑ": 23, "effective_density_of_valence_states_at_300_K_per_cm3": 2.7e+21, "valence_top_at": "Γ", "distance_to_the_next_valence_band_of_its_spin_eV": 0.0, "distance_to_the_valence_top_of_the_other_spin_eV": 2.32}, "ground_state": {"method": "r²SCAN+rVV10", "program": "dft", "energy_above_hull_meV_per_atom": 29, "magnetic_order": "ferromagnetic", "kind_of_order_is_decided_in_this_method": false}, "notes_on_the_results": {"notes": ["Electrons, whose edge lies at a point near k = (0.53, 0, 0.03): 29.1 mₑ at 21° from [101], 57 along b and 66 at 8° from [10−1], with a harmonic mean of 44.6. Within the layers the mass runs from 41.4 mₑ along a to 57 along b, with a harmonic mean of 47.9, or 45.3 with the heavier counted as 50. Their density-of-states mass, that of one band with both spins which would hold as many carriers as all their valleys do, is 18.9 mₑ. At the edge's own wavevector, the next band of its spin lies 0.02 eV higher. Among the states within 0.1 eV of the edge, that vertical distance falls to zero. The other spin's edge lies about 0.41 eV higher.", "The valence band comes within 0.02 eV of its top at a point near k = (0.53, 0, 0.03) too.", "Holes, whose edge lies at Γ: 670 mₑ along c, 6300 along b and 9500 normal to the bc plane, with a harmonic mean of 1700. Within the layers the mass runs from 6100 mₑ along a to 6300 along b, with a harmonic mean of 6200. Their band comes within 0.02 eV of that edge at a point near k = (0.53, 0, 0.03), where the gap counts as direct. Their density-of-states mass, that of one band with both spins which would hold as many carriers as all their valleys do, is 22.6 mₑ. At the edge's own wavevector, the next band of its spin lies 0.01 eV lower. Among the states within 0.1 eV of the edge, that vertical distance falls to zero. The other spin's edge lies about 2.32 eV lower.", "HSE06 puts the conduction bottom at zone-boundary point k = (0.5, 0.5, 0), so the electrons' masses may differ from these.", "HSE06 puts the valence top at zone-boundary point k = (0.5, 0.5, 0), so the holes' masses may differ from these.", "The gap of these bands, 1.25 eV, is well under HSE06's, 3.34, so their edges may be other states than the real ones, or have other shapes.", "The interpolation failed our checks on a uniform k-mesh of 96 points, so these masses are from one of 288, with any finer points near the band edges.", "The remaining notes are on the crystal's structure and ground state.", "The ground state's moments on protactinium are the spins alone, without the orbital moments that spin–orbit coupling brings. The real moments on protactinium, and their order, may be quite different, or they may vanish.", "The magnetic order is undecided, since the lowest states are too close to rank with confidence."], "on_the_method": {"known_error": "We have no test on magnets or on bands as narrow as its electrons' and holes', whose masses depend strongly on the functional, and whose real carriers often hop as small polarons."}}, "run_times": {"this_property": ["r²SCAN+rVV10 single point with band energies, 11 runs (16 atoms, 63 k-points, spin-polarised): from 10 s (bands at 2 k-points) to 2.5 min (bands at 320 k-points) on 16 vCPUs, summing to 11 min.", "BoltzTraP2, band interpolation and Boltzmann transport, 2 runs (16 atoms, 20 bands): 7 s (68 irreducible k-points) and 9 s (479 irreducible k-points) on 4 vCPUs (Intel Xeon).", "Together these used 2.9 vCPU-hours."]}}